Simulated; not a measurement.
{"formula": "CuMn3(PO4)4", "space_group": "Pm", "property": "magnetic ground state among collinear orders", "method": {"name": "r²SCAN+U (U = 1.7 eV on Mn)", "program": "dft", "known_error": "On oxides and halides with a U in our tests, it told rightly whether a magnet has a net moment or is an antiferromagnet in 158 of 184, missed measured ordered moments by 0.3 μB on average, and gave an order to 10 of 11 that really have none. Its competing phases and elements may have used any of our builds. Put on one zero, their energies agreed within 0.13 meV per atom in nine of ten, but about one magnetic run in fifty ended in another state."}, "notes": ["The moments are spins alone, and a site's is that within a sphere whose radius is about 0.4 of its atom's shortest bond.", "A label such as Mn1 counts that element's sites, in the structure's order.", "The polarisation is averaged over about 0.1 eV.", "r²SCAN binds monovalent Cu in oxides too weakly against divalent Cu and the metal, by about 0.1 eV for each Cu atom in our test against measurement. So it makes Cu₂O unstable against CuO and Cu, though the real one is stable."], "caution": "Some of these results are doubtful; see the notes after them.", "values": {"magnetic_order": "ferrimagnetic", "kind_of_order_is_decided_in_this_method": false, "net_moment_μB_per_formula_unit": 10.0, "magnetisation_T": 0.44, "site_moments_μB": {"Cu": -0.9, "Mn1": 3.27, "Mn2": 3.19, "Mn3": 3.28, "O2": -0.09, "O4": -0.07, "O9": -0.08, "O11": -0.06}, "spin_polarisation_at_fermi_level_percent": 100, "whole_band_gap_of_the_insulating_spin_eV": 3.74, "list_of_orders": [{"order": "spins opposed in all of the Cu–Mn2 pairs at 3.73 Å, none of the Mn1–Mn3 pairs at 3.81 Å, all of the Cu–Mn1 pairs at 5.03 Å and none at 5.09 Å", "energy_meV_per_magnetic_atom": -9.8}, {"order": "spins opposed in all of the Cu–Mn2 pairs at 3.73 Å, none of the Mn1–Mn3 pairs at 3.81 Å, none of the Cu–Mn1 pairs at 5.03 Å and none at 5.09 Å", "energy_meV_per_magnetic_atom": -8.9}, {"order": "the ground state's order (spins opposed in all of the Cu–Mn2 pairs at 3.73 Å, none of the Mn1–Mn3 pairs at 3.81 Å, all of the Cu–Mn1 pairs at 5.03 Å and all at 5.09 Å)", "energy_meV_per_magnetic_atom": -8.8}, {"order": "parallel spins (0.5 μB on Cu)", "energy_meV_per_magnetic_atom": 0}]}, "structure": {"cell": {"a": 4.756, "b": 5.838, "c": 9.628, "beta": 89.99}, "sites": [["Cu", "1a", -0.0181, 0, 0.0122], ["Mn", "1a", 0.3346, 0, 0.5082], ["Mn", "1b", 0.4799, 0.5, 0.0684], ["Mn", "1b", 0.8304, 0.5, 0.5721], ["P", "1a", 0.5107, 0, 0.1964], ["P", "1a", 0.8018, 0, 0.6986], ["P", "1b", 0.3009, 0.5, 0.3827], ["P", "1b", 1.0217, 0.5, 0.8855], ["O", "1a", 0.118, 0, 0.6699], ["O", "1a", 0.1951, 0, 0.1776], ["O", "1a", 0.5717, 0, 0.3534], ["O", "1a", 0.748, 0, 0.8524], ["O", "1b", 0.066, 0.5, 0.7278], ["O", "1b", 0.2484, 0.5, 0.2269], ["O", "1b", 0.6175, 0.5, 0.4088], ["O", "1b", 0.7045, 0.5, 0.91], ["O", "2c", 0.1761, 0.2965, 0.956], ["O", "2c", 0.1512, 0.2955, 0.4552], ["O", "2c", 0.6613, 0.2068, 0.1258], ["O", "2c", 0.6514, 0.2041, 0.6235]], "relaxed_in": "r²SCAN+U (U = 1.7 eV on Mn)", "starting_structure": "a calculated one from the Materials Project"}, "ground_state": {"method": "r²SCAN+U", "program": "dft", "energy_above_hull_meV_per_atom": 32}, "notes_on_the_results": {"notes": ["By their coarse meshes of k-points, the list's energies can be several meV off.", "In r²SCAN the crystal comes out antiferromagnetic instead.", "The magnetic order is undecided, since the lowest states are too close to rank with confidence. One of them has opposed spins and no net moment, and the values are for another. Spins are opposed in all of the Cu–Mn2 pairs at 3.80 Å and in none of the Mn1–Mn3 pairs at 3.83 Å.", "No state is clearly lower than this one, of those found from 33 collinear starts. The list's distances and energies, per Cu or Mn atom, are from rougher runs with fewer k-points, on the structure relaxed from parallel spins. With the two compared states relaxed and with the full k-points, this state lies 25 meV per Cu or Mn atom below parallel spins. The list leaves out further states, from −7.9 up.", "This order ends lower than in the list, after a relaxation that shifts atoms by up to 0.12 Å.", "The electrons with a U may settle in several states, and this is the lowest that a search found in this cell.", "It is a half-metal, with its gap in the minority spin.", "The crystal comes out as a metal with its U, which suits insulators: a U favours moments, and an order of charges or orbitals that would open a gap can be missed."]}}